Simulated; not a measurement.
{"title": "A matched pair for the selective deposition of Ru: Ru(EtCp)₂, with AcOH as the inhibitor, on oxidised Ru and on SiOCH", "precursor": "Ru(EtCp)₂ [bis(ethylcyclopentadienyl)ruthenium]", "inhibitor": "AcOH [acetic acid]", "co-reactant": "H₂ [hydrogen]", "series": ["Selective deposition: Ru(EtCp)₂ [bis(ethylcyclopentadienyl)ruthenium], after AcOH [acetic acid], on two surfaces. The first is each member in turn, and the second is methylated amorphous SiO₂ (a model of SiOCH), with 2.8 Si–CH₃ and 1.4 OH per nm²", "Selective deposition: Ru(EtCp)₂ [bis(ethylcyclopentadienyl)ruthenium], after each inhibitor, on two surfaces. The first is a disordered RuO₂ layer on Ru(0001), with 3.8 OH per nm² (a model of ruthenium's native oxide), and the second is methylated amorphous SiO₂ (a model of SiOCH), with 2.8 Si–CH₃ and 1.4 OH per nm²"], "method": "Plane-wave PAW DFT, on periodic slabs. Learned potentials quenched any glass and proposed the poses and paths, and r²SCAN+rVV10 refined the lowest, so it gives the structures, bond lengths and charges. The other functionals' energies are single points on those structures, with hybrids only where the slab has a gap. A lower pose or path may exist, and only a few sorts of first reaction were searched. On a layer those were up to three sorts at what is left of the surface, and one attack on the inhibitor.", "known_errors": "Such calculations failed our test of whether they predict a measured selectivity. A kinetic rule, which we fixed beforehand, turned their energies into a call of growth on one surface, on the other, or with no selectivity. It was right for 22 of 50 published cases (44%), where always saying “no selectivity” is right for 25. Of the 25 selective cases it got 6 and had 3 backwards, and it called 9 of the other 25 selective. Where all the functionals agreed it was right for 19 of 38. On 24 further cases it got 11, as does that same guess. This tests the slabs, the energies and that rule together, and says nothing of any one energy's accuracy. The simpler comparisons of rates that are given here weren't tested themselves, and neither they nor the methods' agreement should be read as a forecast of whether or where a film grows. Each surface is one small, ideal patch, which is taken to stay as it is. A rate is that of the most reactive site that was found, however scarce, so a face with few such sites can seem as reactive as one with many. Steps, grain boundaries, dirt, later reactions, the precursor's decomposition in the gas and the growth of nuclei are left out, so a ratio of first steps' rates isn't a film's selectivity. This method's transition states missed our check against measurements: r²SCAN+rVV10 put 18 of 19, mostly of small molecules on silicon and metals, lower against the gas than experiments do, and was off by 0.38 eV on average (76% of their mean size, or 3.7 decades in a rate at 250 °C), and rev-vdW-DF2 by 0.30 eV (59%). A second check judged r²SCAN+rVV10's mean errors by pass marks that we fixed beforehand. Its measurements are mostly of small molecules, and its desorptions mostly of weakly bound ones, near 200 K. The 55 free-energy barriers to desorption from metals were 22% off, mostly too high, which passes, but is no better than guessing one value for all (rev-vdW-DF2 was 30% off, mostly too low, and misses). Without Au and Ag r²SCAN+rVV10's error is 32%, which would miss. The 31 on bare oxides and graphite were 18% off, which passes (rev-vdW-DF2 was 29% off, and misses). The 20 prefactors of desorption were 1.5 decades off, mostly too high, which only just passes, but is no better than guessing one value for all. The 16 free-energy barriers to a first reaction on metals were 26% off, mostly too low, which misses (rev-vdW-DF2 was 26% off, mostly too low, and misses). The 14 free-energy barriers to a layer's decomposition on metals were 51% off, mostly too high, which misses, and is no better than guessing one value for all (rev-vdW-DF2 was 50% off, and misses). The worst was four times too high, in a perfect layer that left its fragments no free site, and 3 more layers gave no value. The 10 chances that a precursor reacts at a collision were 4.2 decades off, too high in 8, which misses, and is no better than guessing one value for all (rev-vdW-DF2 was 4.0 decades off, too high in 8, and misses). About half of those references are our estimates from the dose that saturates a face, whereas the calculation is for its best site. The 12 chances that H₂ or CH₄ reacts at a collision with a metal were 1.6 decades off, too high in 12, which passes (rev-vdW-DF2 was 1.0 decades off, too high in 10, and passes). The 43 full layers' densities were 27% off, which misses. On metals the outcome was right for 42 of 43 molecules that react on heating, and 18 of 27 that leave whole, which misses. Another 5 of its slowest cases hadn't ended. No rate was checked for a precursor of Mo, Ru or Hf, on a native oxide, or for any precursor on a layer. The SiOCH slab may not be in its lowest form. ", "definitions": "Energies are electronic ones, in eV, with no zero-point term. A binding energy, a top and a reaction energy count from the surface and the molecule apart, and are negative where they lie lower. A reaction's top is its highest saddle, or what stands in for one, and its products may lie higher still. Its barrier is that top above the whole molecule's bound state, as it's given. No barrier was searched between that state and the gas or a path's start, so the desorption barrier is taken as the binding's size. A reaction's values are those of the site where its path was followed, and its product may lie lower at another. A table of the fastest reaction's rates takes each method's own fastest at each temperature. But on a layer each reaction's way in from the gas was followed too, and gives the top where it's the harder step. A layer's loss counts from the intact layer, with any co-reactant apart. It's that of one of the better-held molecules, so a weaker one may go sooner, and the last ones later. A method that has no value for it is given r²SCAN+rVV10's in the fates. Those and the uptakes are a freshly dosed layer's, before any co-reactant. A star marks what is bound to the surface, and ·H a molecule or ligand that has taken up a hydrogen.", "rates": {"about": "Rates are by transition-state theory, from each named method's energies on r²SCAN+rVV10's structures, with a value for each temperature. The spread is the range of the methods' logarithms. rev-vdW-DF2 and optB88-vdW are close kin, so their agreement shows little. Gases are ideal, with their translation, rigid rotation, symmetry number and spin. Calculated vibrations are r²SCAN+rVV10's harmonic ones, of the whole molecule and of the surface's light atoms that it engages. A small imaginary one counts as real, and any under 50 cm⁻¹ is raised to that. Estimated vibrations come from a rule of ours, which turns a gas's rigid motions into soft vibrations and is fitted to calculated ones, so their prefactors are only typical ones. On 919 calculated states, most of them outside that fit, it misses the free energy's thermal part by 12% on average (about 13-fold in a rate at 280 °C), and by far more with bulky ligands, so it's shifted to match a like calculated state where there is one. For a bulky precursor that is bonded or reacting on an insulator's layer, that shift instead comes from fits of ours to how tightly its structure is held, made on about 4,000 calculated states. With each face left out in turn, they miss those states' thermal part by 5% on average (about threefold in a rate at 250 °C). They're less sure in the most crowded states, and at a top that is no saddle. On a conductor's layer the same fits are used, and are less sure, since they were made on insulators. They're corrected there by half of their mean miss on the clean face, for that precursor or else for others. Every site is taken to cover 0.2 nm², to match the calculated one, to ignore its neighbours and to trap each molecule that strikes it while it's empty. Desorption follows from that by detailed balance. “At once” marks a constant over kT/h, about 10¹³ s⁻¹, where this theory fails and no spread is given. A reaction's rate is how fast an unreacted site is converted for good, if that were its only reaction. A product can fall back until its by-product leaves, or until a further step uses it up, which is assumed to take a second. Only the time that a site spends unreacted is counted, so a rate can exceed that step's. A layer's group that leaves as a molecule counts as lost only once it's in the gas. The rate includes the wait for a molecule, so it can't exceed the collisions, and methods that all reach that limit may still differ on the barrier. Tunnelling, other conformers and a weakly bound molecule's free gliding are left out, so the spread isn't the whole error. These are single steps on an ideal face, and not rates of growth.", "celsius": [150, 250, 350], "pressures_Pa": {"precursor": 10, "inhibitor": 100, "co-reactant": 100}}, "surfaces": {"oxidised Ru": {"is": "a disordered RuO₂ layer on Ru(0001), with 3.8 OH per nm² (a model of ruthenium's native oxide)", "note": "This is one patch of 1.6 nm², whose sites differ from each other and from other patches', and it has many forms of much the same energy. Its thickness and oxygen content were set, and not calculated. In r²SCAN+rVV10 some of its Ru have weak moments, which weren't checked against a measurement.", "work_function_eV": {"r²SCAN+rVV10": 5.54}}, "SiOCH": {"is": "methylated amorphous SiO₂ (a model of SiOCH), with 2.8 Si–CH₃ and 1.4 OH per nm²", "note": "This is one patch of 1.5 nm² of one glass, whose sites differ from each other and from other patches'. It has strained small rings, and hollows about 5 Å deep. Its methyls are all on top, where a real low-k film also has them inside, and often pores.", "slab's_band_edges_from_the_vacuum_eV": {"r²SCAN+rVV10": {"highest_filled": -7.73, "lowest_empty": -1.43}, "HSE06-D3(BJ)": {"highest_filled": -8.57, "lowest_empty": -1.24}}}}, "precursor_on_the_clean_surfaces": {"SiOCH": {"cell": "1.45 nm², 109 atoms before the gas, 1×1 k-points and 540 eV", "whole_molecule": {"shortest_distances_Å": {"its C to the face's H": 2.1}, "bader_charge_of_the_bound_molecule_e": 0.03, "binding_energy_eV": {"r²SCAN+rVV10": -0.84, "rev-vdW-DF2": -0.77, "optB88-vdW": -1.1, "HSE06-D3(BJ)": -0.97, "ωB97M-V": -0.9, "spread": "0.33 eV (39%)"}, "vibrations": "calculated", "desorption": {"log10_prefactor_per_second_at_250_C": 17.3, "log10_rate_constant_per_second": {"r²SCAN+rVV10": [8.6, 10.3, 11.4], "rev-vdW-DF2": [9.3, 10.9, 11.9], "optB88-vdW": [5.5, 7.8, 9.3], "HSE06-D3(BJ)": [7.0, 9.0, 10.3], "ωB97M-V": [7.8, 9.6, 10.8], "spread": [3.8, 2.6]}}}, "fastest_reaction_by_r²SCAN+rVV10_at_250_C": {"equation": "O–H* + Ru(EtCp)₂ → O–Ru(EtCp)* + EtCpH", "doubts": ["Some of these results are doubtful; see the notes after them."], "sort": "exchange of its EtCp with the face's O–H", "lengths_at_its_top_Å": {"O–H, parting": 1.24, "H–C, forming": 1.35, "Ru–O, forming": 2.17}, "desorption_barrier_of_the_by_product_eV": {"r²SCAN+rVV10": 1.73, "rev-vdW-DF2": 1.62, "optB88-vdW": 1.71, "HSE06-D3(BJ)": 1.57, "ωB97M-V": 1.57, "spread": "0.16 eV (9%)"}, "vibrations": "calculated", "log10_prefactor_per_second_at_250_C": 12.2, "notes_on_the_results": {"doubts": ["A stretch of its way has no located saddle, and a higher one may lie there."]}}}}, "inhibitor_on_the_clean_surfaces": {"oxidised Ru": {"whole_molecule": {"shortest_distances_Å": {"its O to the face's Ru": 2.14, "its H to the face's O": 1.61}, "its_most_stretched_bond": "O–H, by 4%", "bader_charge_of_the_bound_molecule_e": 0.11, "binding_energy_eV": {"r²SCAN+rVV10": -1.51, "rev-vdW-DF2": -1.23, "optB88-vdW": -1.36, "spread": "0.28 eV (19%)"}, "vibrations": "calculated", "desorption": {"log10_prefactor_per_second_at_250_C": 17.7, "log10_rate_constant_per_second": {"r²SCAN+rVV10": [0.8, 4.0, 6.2], "rev-vdW-DF2": [4.1, 6.7, 8.5], "optB88-vdW": [2.5, 7.4]}}}, "fastest_reaction_by_r²SCAN+rVV10_at_250_C": {"equation": "OH* + AcOH → OAc* + H₂O", "doubts": ["Some of these results are doubtful; see the notes after them."], "sort": "condensation of its O–H with the face's O–H group", "desorption_barrier_of_the_by_product_eV": {"r²SCAN+rVV10": 0.83, "rev-vdW-DF2": 0.75, "optB88-vdW": 0.83, "spread": "0.08 eV (10%)"}, "vibrations": "calculated", "notes_on_the_results": {"doubts": ["No barrier was found on the path to its product, so its rate is an upper limit."]}}, "other_reactions": [{"equation": "AcOH → OAc* + H*, by O–H scission", "doubts": ["Some of these results are doubtful; see the notes after them."], "notes_on_the_results": {"doubts": ["At 250 °C its product mostly falls back.", "Another proposed path, which might be lower, came to nothing in DFT.", "Its saddle is very loose, or another motion's."]}}]}, "SiOCH": {"cell": "1.45 nm², 109 atoms before the gas, 1×1 k-points and 540 eV", "doubts": ["Some of these results are doubtful; see the notes after them."], "whole_molecule": {"shortest_distances_Å": {"its O to the face's H": 1.76, "its H to the face's O": 1.98}, "bader_charge_of_the_bound_molecule_e": 0.01, "binding_energy_eV": {"r²SCAN+rVV10": -0.85, "rev-vdW-DF2": -0.79, "optB88-vdW": -0.95, "HSE06-D3(BJ)": -0.86, "ωB97M-V": -0.85, "spread": "0.16 eV (19%)"}, "vibrations": "calculated", "desorption": {"log10_prefactor_per_second_at_250_C": 17.1, "log10_rate_constant_per_second": {"r²SCAN+rVV10": [8.2, 9.9, 11.1], "rev-vdW-DF2": [8.9, 10.5, 11.5], "optB88-vdW": [7.0, 8.9, 10.2], "HSE06-D3(BJ)": [8.1, 9.9, 11.0], "ωB97M-V": [8.2, 9.9, 11.1], "spread": [1.9, 1.6, 1.3]}}}, "fastest_reaction_by_r²SCAN+rVV10_at_250_C": {"equation": "OH* + AcOH → OAc* + H₂O", "sort": "condensation of its O–H with the face's O–H group", "lengths_at_its_top_Å": {"O–H, parting": 1.18, "Si–O, parting": 1.8, "H–O, forming": 1.21, "Si–O, forming": 1.83}, "desorption_barrier_of_the_by_product_eV": {"r²SCAN+rVV10": 0.4, "rev-vdW-DF2": 0.36, "optB88-vdW": 0.4, "HSE06-D3(BJ)": 0.39, "ωB97M-V": 0.37, "spread": "0.04 eV (10%)"}, "vibrations": "calculated", "log10_prefactor_per_second_at_250_C": 11.6}, "other_reactions": [{"equation": "AcOH → OAc* + H*, by O–H scission, opening one of the face's Si–O bonds", "notes_on_the_results": {"doubts": ["At 250 °C its product mostly falls back."]}}], "notes_on_the_results": {"doubts": ["The search for poses also met a reacted state (AcOH → C₂H₄O₂(CH₃)*, with what it took from the face in brackets) at about -1.0 eV in r²SCAN+rVV10, below the bound molecule and every product on the surface that is given. No path to it is given, so the molecule may be held more firmly than these values and rates suggest."]}}}, "inhibitor_layers": {"oxidised Ru": {"form": "a layer of C₂H₃O₂ from AcOH, held by O–Ru bonds, in place of some of the face's OH (AcOH + OH* → C₂H₃O₂* + H₂O)", "doubts": ["Some of these results are doubtful; see the notes after them."], "molecules_in_the_cell": 6, "molecules_per_nm2": 3.8, "height_Å": 2.7, "bonds_to_the_face": {"O–Ru": {"for_each_molecule": 2.3, "mean_Å": 2.13}}, "share_of_the_face_hidden_from_above": 0.63, "widest_opening_from_above_Å": 4.7, "widest_opening_with_one_missing_Å": 4.7, "energy_of_adding_the_first_eV": {"r²SCAN+rVV10": -1.12, "rev-vdW-DF2": -1.0, "optB88-vdW": -1.07, "spread": "0.12 eV (11%)"}, "loss_by_heat": {"equation": "C₂H₃O₂* → C₂H₃O* + O*", "doubts": ["An acid's layer on a metal may also decompose by C–H scission, which wasn't searched, and so may go far sooner than this.", "Some of these results are doubtful; see the notes after them."], "reaction_energy_eV": {"r²SCAN+rVV10": 1.71, "rev-vdW-DF2": 1.51, "optB88-vdW": 1.54, "spread": "0.20 eV (12%)"}, "vibrations": "estimated", "log10_rate_of_crossing_its_top_per_molecule_per_second": {"r²SCAN+rVV10": [-11.2, -6.4, -3.2], "rev-vdW-DF2": [-9.2, -4.8, -1.9], "optB88-vdW": [-9.7, -5.2, -2.2], "spread": [2.0, 1.6, 1.3]}, "notes_on_the_results": {"doubts": ["By r²SCAN+rVV10 at 250 °C its product mostly falls back, so its rate of crossing is an upper limit on its decomposing by this path.", "In C₂H₃O₂* → C₂H₃O* + O* nothing was followed to the gas. Its products lie where the path ended, which may be far above their lowest places. So the molecule may decompose nearly as fast as it crosses that top.", "A path with a saddle 0.18 eV lower was passed over, for its poorer product or its other stages.", "The layer is crowded, in that its weakest molecule gains 0.8 eV less than a lone one in r²SCAN+rVV10. Any one molecule's loss can relieve that, so a fast loss may only thin the layer."]}}, "loss_by_H₂": {"equation": "C₂H₃O₂* + H₂ → AcOH + H*", "doubts": ["Some of these results are doubtful; see the notes after them."], "reaction_energy_with_the_by_product_in_the_gas_eV": {"r²SCAN+rVV10": 1.23, "rev-vdW-DF2": 1.16, "optB88-vdW": 1.35, "spread": "0.19 eV (15%)"}, "vibrations": "calculated", "log10_rate_per_molecule_per_second": {"r²SCAN+rVV10": [-6.5, -3.6, -2.0], "rev-vdW-DF2": [-6.0, -3.8, -2.6], "optB88-vdW": [-7.9, -4.8, -3.0], "spread": [1.9, 1.2, 1.0]}, "notes_on_the_results": {"doubts": ["The layer is crowded, in that its weakest molecule gains 0.8 eV less than a lone one in r²SCAN+rVV10. Any one molecule's loss can relieve that, so a fast loss may only thin the layer."]}}, "notes_on_the_results": {"doubts": ["Its first molecule's energy is -1.12 eV in r²SCAN+rVV10, where the separate calculation of its reactions on the clean face gave -0.43, at another site or in another pose or cell.", "The single point of the cell with 3 molecules lies 0.06 eV above its relaxation's last energy, so the two are in unlike electronic states.", "The program warned of the cell with 3 molecules (lower energy magnetic state).", "The program warned of the cell with 4 molecules (lower energy magnetic state)."]}}, "SiOCH": {"form": "a layer of C₂H₃O₂ from AcOH, held by O–Si bonds, in place of some of the face's OH (AcOH + OH* → C₂H₃O₂* + H₂O)", "doubts": ["Some of these results are doubtful; see the notes after them."], "molecules_in_the_cell": 1, "molecules_per_nm2": 0.7, "height_Å": 2.2, "bonds_to_the_face": {"O–Si": {"for_each_molecule": 1.0, "mean_Å": 1.66}}, "share_of_the_face_hidden_from_above": 0.12, "widest_opening_from_above_Å": 12.2, "face's_protons_left_in_the_cell": {"O–H": 1}, "energy_of_adding_the_first_eV": {"r²SCAN+rVV10": 0.01, "rev-vdW-DF2": 0.06, "optB88-vdW": -0.03, "HSE06-D3(BJ)": 0.01, "ωB97M-V": -0.04, "spread": "0.10 eV"}, "loss_by_H₂": {"equation": "C₂H₃O₂* + H₂ → AcOH + H*", "reaction_energy_with_the_by_product_in_the_gas_eV": {"r²SCAN+rVV10": 1.08, "rev-vdW-DF2": 0.92, "optB88-vdW": 1.07, "HSE06-D3(BJ)": 0.93, "ωB97M-V": 1.06, "spread": "0.16 eV (15%)"}, "vibrations": "calculated", "log10_rate_per_molecule_per_second": {"r²SCAN+rVV10": [-14.5, -11.2, -8.9], "rev-vdW-DF2": [-13.9, -10.6, -8.4], "optB88-vdW": [-14.7, -11.3, -8.9], "HSE06-D3(BJ)": [-14.0, -10.7, -8.5], "ωB97M-V": [-16.7, -12.9, -10.3], "spread": [2.8, 2.3, 1.9]}}, "notes_on_the_results": {"doubts": ["Molecules in another form might fill that."]}}}, "precursor_on_a_full_layer": {"oxidised Ru": {"not_searched": ["The layer leaves no site for exchange of its EtCp with the face's O–H.", "The clean face's reaction Ru(EtCp)₂ → Ru(EtCp)* + EtCp* wasn't searched here."], "whole_molecule": {"shortest_distances_Å": {"its H to the face's O": 2.31}, "height_of_its_Ru_above_the_undisturbed_layer's_highest_heavy_atom_Å": -0.3, "bader_charge_of_the_bound_molecule_e": 0.18, "binding_energy_eV": {"r²SCAN+rVV10": -1.19, "rev-vdW-DF2": -0.93, "optB88-vdW": -1.36, "spread": "0.43 eV (36%)"}, "vibrations": "estimated", "desorption": {"log10_prefactor_per_second_at_250_C": 18.2, "log10_rate_constant_per_second": {"r²SCAN+rVV10": [7.8, 9.5], "rev-vdW-DF2": [8.5, 10.4, 11.6], "optB88-vdW": [3.3, 6.2, 8.1]}}}, "fastest_reaction_by_r²SCAN+rVV10_at_250_C": {"equation": "Ru(EtCp)₂ → C₁₄H₁₇Ru* + H*, by C–H scission", "doubts": ["Some of these results are doubtful; see the notes after them."], "sort": "scission of one of its C–H bonds", "lengths_at_its_top_Å": {"C–H, parting": 1.73, "H–O, forming": 1.04}, "reaction_energy_eV": {"r²SCAN+rVV10": -0.3, "rev-vdW-DF2": 0.14, "optB88-vdW": -0.3, "spread": "0.44 eV (147%)"}, "vibrations": "estimated", "log10_prefactor_per_second_at_250_C": 13.0, "notes_on_the_results": {"doubts": ["By r²SCAN+rVV10 at 250 °C its product mostly falls back, so its rate rests on the assumed further step, and would be higher if that is quicker.", "Its saddle wasn't followed down to the reactants and the products."]}}, "other_reactions": [{"equation": "[C₂H₃O₂]* + Ru(EtCp)₂ → EtCp* + [C₂H₃O₂]Ru(EtCp), where the inhibitor's group is in square brackets", "doubts": ["Some of these results are doubtful; see the notes after them."], "r²SCAN+rVV10": {"reaction_energy_with_the_by_product_in_the_gas_eV": 2.67}, "notes_on_the_results": {"doubts": ["It rises to its products, with no saddle.", "In the learned potential its products didn't keep the equation's bonds while they lay together on the surface, so only their energy apart is given.", "Other bonds changed too, or an inhibitor was pushed up, and the energies include that."]}}]}, "SiOCH": {"cell": "1.45 nm², with 114 atoms in the slab and its layer, 1×1 k-points and a cutoff of 540 eV", "whole_molecule": {"shortest_distances_Å": {"its H to the face's O": 2.48}, "height_of_its_Ru_above_the_undisturbed_layer's_highest_heavy_atom_Å": 1.3, "bader_charge_of_the_bound_molecule_e": 0.02, "binding_energy_eV": {"r²SCAN+rVV10": -0.69, "rev-vdW-DF2": -0.62, "optB88-vdW": -0.95, "HSE06-D3(BJ)": -0.8, "ωB97M-V": -0.79, "spread": "0.33 eV (48%)"}, "vibrations": "estimated", "desorption": {"log10_prefactor_per_second_at_250_C": 18.2, "log10_rate_constant_per_second": {"r²SCAN+rVV10": [11.4, 12.7, "at once"], "rev-vdW-DF2": [12.2, "at once", "at once"], "optB88-vdW": [8.3, 10.2, 11.5], "HSE06-D3(BJ)": [10.0, 11.6, 12.7], "ωB97M-V": [10.2, 11.7, 12.8], "spread": [3.9, null, null]}}}, "fastest_reaction_by_r²SCAN+rVV10_at_250_C": {"equation": "O–H* + Ru(EtCp)₂ → O–Ru(EtCp)* + EtCpH", "sort": "exchange of its EtCp with the face's O–H", "lengths_at_its_top_Å": {"O–H, parting": 1.24, "H–C, forming": 1.36, "Ru–O, forming": 2.15}, "reaction_energy_with_the_by_product_in_the_gas_eV": {"r²SCAN+rVV10": 2.5, "rev-vdW-DF2": 2.48, "optB88-vdW": 2.11, "HSE06-D3(BJ)": 2.48, "ωB97M-V": 2.49, "spread": "0.39 eV (16%)"}, "desorption_barrier_of_the_by_product_eV": {"r²SCAN+rVV10": 1.55, "rev-vdW-DF2": 1.48, "optB88-vdW": 1.63, "HSE06-D3(BJ)": 1.36, "ωB97M-V": 1.36, "spread": "0.27 eV (17%)"}, "vibrations": "estimated", "log10_prefactor_per_second_at_250_C": 13.0}}}, "precursor_on_a_layer_with_one_molecule_missing": {"oxidised Ru": {"not_searched": ["The clean face's reaction Ru(EtCp)₂ → Ru(EtCp)* + EtCp* wasn't searched here."], "whole_molecule": {"shortest_distances_Å": {"its H to the face's O": 2.4}, "height_of_its_Ru_above_the_undisturbed_layer's_highest_heavy_atom_Å": 0.0, "bader_charge_of_the_bound_molecule_e": 0.14, "binding_energy_eV": {"r²SCAN+rVV10": -0.99, "rev-vdW-DF2": -0.77, "optB88-vdW": -1.13, "spread": "0.36 eV (36%)"}, "vibrations": "estimated", "desorption": {"log10_prefactor_per_second_at_250_C": 18.2, "log10_rate_constant_per_second": {"r²SCAN+rVV10": [7.7, 9.8, 11.1], "rev-vdW-DF2": [10.3, 11.9, 12.9], "optB88-vdW": [6.2, 8.5, 10.0], "spread": [4.1, 3.4, 2.9]}}}, "other_reactions": [{"equation": "O–H* + Ru(EtCp)₂ → O–Ru(EtCp)* + EtCpH", "r²SCAN+rVV10": {"reaction_energy_with_the_by_product_in_the_gas_eV": 1.16}, "notes_on_the_results": {"doubts": ["The search met a form of the layer that lies 0.27 eV below the one that it was given, and its energies count from that."]}}], "notes_on_the_results": {"doubts": ["The search met a form of the layer that lies 0.27 eV below the one that it was given, and its energies count from that.", "The precursor binds less strongly here than on the full layer. That layer's pose was tried here too, less the missing molecule, and did worse than there."]}}, "SiOCH": "The cell holds one molecule, so this is the clean surface."}, "comparison": {"about": "These are calculated steps on ideal slabs, and no forecast of whether or where a film grows, even where the methods agree. A rule that we built on such steps called 22 of 50 published cases of selective deposition rightly (44%), where always saying “no selectivity” gets 25. What follows comes from the same states as the rates above. The precursor's uptake is how often an empty site gains it for at least a second. Where the bound molecule stays that long, every collision is assumed to count, less any that a calculated saddle before that state turns back. Otherwise it's the collisions times the chance of its likeliest reaction that leaves its central atom there. It has a range where a product can fall back or carry that atom off, or where the whole molecule, if it ignored its neighbours, would fill most sites but leaves within a second, as the further step that uses that state up takes a second or no time. Where r²SCAN+rVV10 has a by-product leave within that second, its calculated exit is the further step, and gives no range. By our own criterion the inhibitor stays where a lone molecule takes the layer's form within 100 s at 100 Pa, and then can't return to the gas within a second. A form that loses an H to a metal, or an acidic one to a bare metallic nitride's N or a metal's adsorbed O (whose hop to the metal is assumed), stays instead unless it's over 0.2 eV uphill in free energy, with that H adsorbed or gone as H₂ at 0.1 Pa, and always where we lack the H's energy. The layer is then taken to be complete, unless heat removes one of its molecules, or takes one over the top of a scission on a metal (other than a β hydrogen's), within a second, which may only thin it, and the precursor then has no rate. Nor has it where a form that wouldn't last crosses such a top, or loses one of two fragments other than H, sooner than it returns to the gas. Otherwise, where no form stays the surface is taken to be clean, though a few molecules may still break there, and where only another form does, whose layer wasn't calculated, the precursor has no rate. A layer is full by our own cut-off on what a further molecule gains, and a missing molecule's site is as it was before the inhibitor came. Further bonds, cross-links and reactions of a molecule's leftover ligands are left out, and only a few sorts of loss were searched. A form that has given off a by-product is assumed not to return, though on a hydroxylated oxide it might, by taking a neighbouring OH's proton.", "the_inhibitor's_fate": {"oxidised Ru": {"note": "These leave out a possible way of decomposing, which wasn't searched.", "r²SCAN+rVV10": ["stays", "stays", "stays"], "rev-vdW-DF2": ["stays", "stays", "stays"], "optB88-vdW": ["stays", "stays", "stays"]}, "SiOCH": {"note": "These leave out its decomposition, which has no calculated rate.", "r²SCAN+rVV10": ["stays", "stays", "stays"], "rev-vdW-DF2": ["stays", "stays", "stays"], "optB88-vdW": ["stays", "stays", "stays"], "HSE06-D3(BJ)": ["stays", "stays", "stays"], "ωB97M-V": ["stays", "stays", "stays"]}}, "log10_of_the_precursor's_uptake_on_oxidised Ru_over_that_on_SiOCH": {"without the inhibitor": {"r²SCAN+rVV10": ["18.7 to 22.7", 17.6, "12.0 to 14.4"], "rev-vdW-DF2": ["16.8 to 19.8", "13.3 to 15.1", "8.3 to 12.0"], "optB88-vdW": ["14.4 to 18.1", 13.7, "8.6 to 11.9"], "spread": [4.6, 4.3]}}, "at_250_C": {"the inhibitor": "By r²SCAN+rVV10, on oxidised Ru the inhibitor stays, and on SiOCH it stays. On oxidised Ru the layer may decompose far sooner than calculated, by a scission that wasn't searched. On SiOCH the layer that we call full hides only 12% of the face, not counting any groups of the face's own. On SiOCH no rate is given for the layer's loss by heat.", "without the inhibitor": "By r²SCAN+rVV10, on oxidised Ru the precursor is taken up by reacting (Ru(EtCp)₂ → C₁₄H₁₇Ru* + H*, by C–H scission), at very roughly 10^3 s⁻¹. On oxidised Ru the top is approximate, so the rate is rough. On SiOCH the precursor is taken up by reacting (O–H* + Ru(EtCp)₂ → O–Ru(EtCp)* + EtCpH), at under 10^-10 s⁻¹. On SiOCH part of that reaction's way has no calculated top, so the rate may be too high. Its calculated uptake is at least tenfold faster on oxidised Ru by all 3 methods."}}, "run_times": {"about": "Measured hours of all the calculations that this pair draws on, most of which other records share. A card is a GPU.", "programs": ["dft", "dft", "PET-MAD-S 1.6.0", "PET-OMat-S 1.0.0", "dft-python", "simple-dftd3 1.7"], "r²SCAN+rVV10": {"core_hours": 5197.88, "card_hours": 9.77}, "rev-vdW-DF2": {"core_hours": 386.36}, "optB88-vdW": {"core_hours": 353.23}, "HSE06-D3(BJ)": {"core_hours": 1.26, "card_hours": 0.15}, "ωB97M-V": {"core_hours": 6.27, "card_hours": 0.33}, "searches, and other runs": {"core_hours": 1749.55, "card_hours": 0.26}}}